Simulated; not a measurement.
{"formula": "K3Ti(O2)2F3", "space_group": "Cmcm", "property": "spin–orbit splittings at the band edges", "method": {"name": "r²SCAN with spin–orbit coupling", "program": "dft", "known_error": "In our tests on 11 semiconductors with no atom heavier than tellurium, r²SCAN's split-off energies were typically 5% under the measured ones (in Carrier and Wei, arXiv:cond-mat/0403409), while its gaps are usually too narrow, and its spin splittings have had only one test against measurement (Sakano et al., arXiv:1205.3005)."}, "notes": ["The bands, and so the gap, were made self-consistent with spin–orbit coupling, with no atom moved.", "The crystal has an inversion, which with time reversal keeps every level twofold, so no band's spins are split.", "Coordinates of k are in the reciprocal axes of the conventional cell.", "The remaining notes are on the crystal's structure and ground state.", "In a wide-gap oxide of Ti, V, Nb, Ta, Mo or W, the gap in r²SCAN is typically 0 to 15% below the measured edge of absorption, by our tests."], "values": {"r²SCAN_gap_without_the_coupling_eV": 3.09, "r²SCAN_gap_with_the_coupling_eV": 3.09, "valence_top_at": "zone-boundary point k = (1, 0, 0)", "conduction_bottom_at": "zone-boundary point k = (1, 0, 0)", "valence_spin_splitting_meV": 0, "valence_spin_splitting_coefficient_α_eV_Å": 0, "conduction_spin_splitting_meV": 0, "conduction_spin_splitting_coefficient_α_eV_Å": 0}, "structure": {"cell": {"a": 9.348, "b": 8.199, "c": 8.837}, "sites": [["K", "4c", 0, 0.2018, 0.25], ["K", "8e", 0.2983, 0, 0], ["Ti", "4c", 0, 0.7608, 0.25], ["O", "8g", 0.1445, 0.9246, 0.25], ["O", "8g", 0.2111, 0.7627, 0.25], ["F", "4c", 0, 0.5191, 0.25], ["F", "8f", 0, 0.2613, 0.5319]], "relaxed_in": "r²SCAN", "starting_structure": "a measured one from the Crystallography Open Database"}, "ground_state": {"method": "r²SCAN", "program": "dft", "energy_above_hull_meV_per_atom": 68, "magnetic_order": "none"}, "notes_on_the_results": {"notes": ["Without the coupling, neither edge is a threefold level that lies clear of the other bands, so no split-off energy is given.", "The remaining notes are on the crystal's structure and ground state.", "The crystal's relaxation began in space group Cmc2_1 with 22 atoms in the primitive cell, and ended within 0.03 Å of the higher symmetry of space group Cmcm."]}, "run_times": {"this_property": ["r²SCAN+SOC single point with band energies (22 atoms, 32 k-points, with a search for the band edges over many further k-points): 26 s on 16 vCPUs (AMD EPYC)."]}}